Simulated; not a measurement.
{"formula": "CsPb2HgBr8", "space_group": "P-1", "property": "orbital make-up of the electronic states", "method": {"name": "r²SCAN+rVV10, with Löwdin's projections of the states", "program": "our DFT code", "known_error": "In our tests on 61 crystals, our DFT code and VASP agreed within 0.05 eV on a centre and 1 point on a share nine times in ten, but another choice of orbitals often changes a share by 10 to 60% of itself, and typically moves a centre by 0.1 eV, or by 0.3 for an early metal's d and 0.7 for a metal's p."}, "notes": ["Our DFT code projects the states on free atoms' orbitals, made orthogonal by Löwdin's method, and our own script averages over energy, so counts and shares are approximate.", "A shell's centre is the mean energy of the middle 80% of its filled states, over all its element's atoms, and its marks are the means around their 10% and 90% points. Its count includes its share of the bonds, so a formally empty shell has one too.", "Energies are from the Fermi level, and states are counted down to −17 eV. A shell may have gaps between its marks, so its centre is a mean and needn't be a level. Weight in a distant band can pull a mark far out, and the centre too.", "Densities of states are of both spins, and are converged to about 5%, except beside narrow peaks and in dips. Those at the Fermi level are averaged over about 0.1 eV, so beside a steep edge they take in its tail.", "The empty d shell of Cs isn't projected on, though those of Ca, Sr and Ba are. So the other atoms' figures take in part of that weight, and can read up to about a fifth higher than they would beside one of those three.", "The rest of the states lies in shells that aren't named, such as most elements' outer s, or in no orbital, as between the atoms. Most metals' empty p shells aren't projected on, so their neighbours' counts and shares take in part of that weight.", "These states are calculated without spin–orbit coupling, which would split Br 4p, Cs 5p, Hg 5d and Pb 6p.", "The remaining notes are on the crystal's structure and ground state.", "Without a U, r²SCAN+rVV10 can turn an insulating oxide or halide with moments into a metal.", "r²SCAN+rVV10 can give a metal moments that are too large, or that the real one lacks, and can choose the wrong order."], "caution": "The crystal's structure or ground state is in some doubt; see the notes after the results.", "structure": {"cell": {"a": 5.896, "b": 7.668, "c": 9.348, "alpha": 89.76, "beta": 108.97, "gamma": 95.48}, "sites": [["Cs", "1a", 0, 0, 0], ["Pb", "2i", 0.3144, 0.584, 0.6822], ["Hg", "1b", 0, 0, 0.5], ["Br", "2i", 0.1477, 0.7652, 0.3672], ["Br", "2i", 0.2214, 0.3157, 0.3821], ["Br", "2i", 0.2514, 0.5025, 0.0055], ["Br", "2i", 0.3904, 0.9404, 0.7837]], "relaxed_in": "r²SCAN+rVV10", "starting_structure": "a calculated one from the Alexandria database"}, "values": {"filled_shells": {"Cs 5p": {"electrons_per_atom": 6.0, "centre_eV": -7.21, "lower_mark_eV": -7.3, "upper_mark_eV": -7.0}, "Pb 6s": {"electrons_per_atom": 2.0, "centre_eV": -7.16, "lower_mark_eV": -8.3, "upper_mark_eV": -1.9}, "Pb 6p": {"electrons_per_atom": 1.4, "centre_eV": null, "lower_mark_eV": null, "upper_mark_eV": -1.9}, "Hg 5d": {"electrons_per_atom": 10.0, "centre_eV": -6.22, "lower_mark_eV": -6.8, "upper_mark_eV": -5.0}, "Br 4p": {"electrons_per_atom": 5.4, "centre_eV": -2.11, "lower_mark_eV": -4.1, "upper_mark_eV": -1.0}}, "states_at_the_fermi_level_per_eV_per_atom": 0.041, "mean_states_per_eV_per_atom_in_ranges_from_the_fermi_level": {"−1.5 to 0 eV": 0.81, "−0.3 to 0 eV": 0.046, "0 to 0.3 eV": 0.045, "0 to 1.5 eV": 0.056}, "shares_at_the_fermi_level_percent": {"Br 4p": 95, "Pb 6p": 1, "the rest": 3}, "states_at_the_fermi_level_per_eV_per_atom_of_its_element": {"Pb 6s": 0.001, "Pb 6p": 0.003, "Hg 5d": 0.001, "Br 4p": 0.059}}, "ground_state": {"method": "r²SCAN+rVV10", "program": "our DFT code", "energy_above_hull_meV_per_atom": 50, "magnetic_order": "ferromagnetic", "kind_of_order_is_decided_in_this_method": false}, "notes_on_the_results": {"notes": ["Part of Pb 6p lies far down, among the s bands, which pull its lower mark down to −14.5 eV, and can pull its centre too, which comes out at −4.28 eV, so neither is given as a value.", "Within 1.5 eV of the Fermi level the density of states, per eV and atom and averaged over about 0.1 eV, is highest (1.94) at −1.20 eV. It stays above half of that from −2.38 to −0.93 eV, which reaches beyond those 1.5 eV. Within 1.5 eV of the Fermi level it is lowest (0.000) at the upper end of that range.", "The remaining notes are on the crystal's structure and ground state.", "The crystal's relaxation moved far from the starting structure.", "The magnetic order is undecided, since no order with opposed spins was tried.", "The ground state's Fermi level lies about 1.3 eV below a gap of about 0.9 eV, with 1 hole between them for every 12 atoms."]}, "run_times": {"this_property": ["Our DFT code, r²SCAN+rVV10 single point with density of states (12 atoms, 140 k-points, 864-point k-mesh for the density of states, spin-polarised): 4.8 min on 16 vCPUs (Intel Xeon)."]}}